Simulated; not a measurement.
{"series": "On surfaces of HfF₄, a metal atom takes 2 Me₂amd in exchange for the surface's halide", "what_changes": "the face or the site", "about": "These values are gathered from the members' own records, and the series may have further members that aren't given here. A pair of members is compared in the methods that have both. The methods disagree on it if two put it in opposite orders, each by more than any stated margin, and it's otherwise too close to tell if one is within that margin. Signs are counted likewise. A percentage is null where the mean size is within the margin. Agreement between methods doesn't show that they're right.", "quantities": [{"quantity": "the energy to take up the last ligand from its acid, in eV", "methods_and_checks": ["A model of a step in thermal atomic layer etching. Materials and reagents are varied systematically, so this pair needn't be a known or workable etch. Each value is the energy of its equation's right side less the left, so a large positive one is a very unfavourable step. What isn't in square brackets is a gas. Each gas is the one written molecule, though some would condense or form dimers, as those of Al and Ga do strongly. Plane-wave PAW DFT, with no zero-point terms. Learned potentials proposed the structures, r²SCAN+rVV10 converged them, and any other method is a single point on those. RPBE has no dispersion term, so can put a state that dispersion binds, as it does a large adsorbed molecule, far too high. This sort missed our check against the temperatures at which chlorosilanes and TiCl₄ begin to etch fluoride powders, which tests only an order. Over 17 cases, the energy of an atom's whole removal from one flat face in r²SCAN+rVV10 put 28 of 38 like pairs (74%) in the measured order, where the mark was 75% and chance gives 50%. Those cases rest on seven slabs, and no other ligand or sort of surface was tested. With two or more ligands on the atom, one search alone can miss a far lower form. "], "members": [{"member": "HfF₄(-111)", "note": "[Hf with 1 Me₂amd] + H(Me₂amd) → [Hf with 2 Me₂amd] + HF. Me₂amd is N,N'-dimethylacetamidinate. This slab ends otherwise than ZrF₄'s of the same face, with two terminal F on the site for one, so their difference isn't the element's.", "r²SCAN+rVV10": -0.03, "HSE06-D3(BJ)": -0.07, "rev-vdW-DF2": 0.08, "RPBE": 1.21, "ωB97M-V": -0.11}, {"member": "HfF₄(100)", "note": "[Hf with 1 Me₂amd] + H(Me₂amd) → [Hf with 2 Me₂amd] + HF. Me₂amd is N,N'-dimethylacetamidinate. By a learned potential, the surface with 2 Me₂amd on its Hf atom and 2 F fewer is metastable by about 0.4 eV.", "r²SCAN+rVV10": 0.04, "HSE06-D3(BJ)": 0.17, "rev-vdW-DF2": 0.37, "ωB97M-V": 0.02}, {"member": "HfF₄(100) with one added HfF₄ unit", "note": "[Hf with 1 Me₂amd] + H(Me₂amd) → [Hf with 2 Me₂amd] + HF. It starts from a rebuilt surface, 0.09 eV below the prepared one in r²SCAN+rVV10, in which the Hf atom has 6 F as neighbours. HSE06-D3(BJ), rev-vdW-DF2 and above all RPBE put the prepared surface below the rebuilt one, which shifts their values wherever only one side is rebuilt. Me₂amd is N,N'-dimethylacetamidinate.", "r²SCAN+rVV10": -0.2, "HSE06-D3(BJ)": -0.37, "rev-vdW-DF2": -0.21, "RPBE": 0.54, "ωB97M-V": -0.27}, {"member": "amorphous HfF₄", "note": "[Hf with 1 Me₂amd] + H(Me₂amd) → [Hf with 2 Me₂amd] + HF. Me₂amd is N,N'-dimethylacetamidinate. By a learned potential, the surface with 2 Me₂amd on its Hf atom and 2 F fewer is metastable by about 0.6 eV. Its own record lists a doubt.", "r²SCAN+rVV10": 0.63, "HSE06-D3(BJ)": 0.65, "rev-vdW-DF2": 0.77, "RPBE": 2.27, "ωB97M-V": 0.55}]}, {"quantity": "the energy for the atom to leave with its ligands, in eV", "methods_and_checks": ["A model of a step in thermal atomic layer etching. Materials and reagents are varied systematically, so this pair needn't be a known or workable etch. Each value is the energy of its equation's right side less the left, so a large positive one is a very unfavourable step. What isn't in square brackets is a gas. Each gas is the one written molecule, though some would condense or form dimers, as those of Al and Ga do strongly. Plane-wave PAW DFT, with no zero-point terms. Learned potentials proposed the structures, r²SCAN+rVV10 converged them, and any other method is a single point on those. RPBE has no dispersion term, so can put a state that dispersion binds, as it does a large adsorbed molecule, far too high. This sort missed our check against the temperatures at which chlorosilanes and TiCl₄ begin to etch fluoride powders, which tests only an order. Over 17 cases, the energy of an atom's whole removal from one flat face in r²SCAN+rVV10 put 28 of 38 like pairs (74%) in the measured order, where the mark was 75% and chance gives 50%. Those cases rest on seven slabs, and no other ligand or sort of surface was tested. With two or more ligands on the atom, one search alone can miss a far lower form. "], "members": [{"member": "HfF₄(-111)", "note": "[Hf with 2 Me₂amd] → [vacancy] + HfF₂(Me₂amd)₂. This slab ends otherwise than ZrF₄'s of the same face, with two terminal F on the site for one, so their difference isn't the element's.", "r²SCAN+rVV10": 4.21, "HSE06-D3(BJ)": 4.03, "rev-vdW-DF2": 3.43, "RPBE": 0.83, "ωB97M-V": 4.22}, {"member": "HfF₄(100)", "note": "[Hf with 2 Me₂amd] → [vacancy] + HfF₂(Me₂amd)₂. By a learned potential, the surface with 2 Me₂amd on its Hf atom and 2 F fewer is metastable by about 0.4 eV.", "r²SCAN+rVV10": 4.74, "HSE06-D3(BJ)": 4.1, "rev-vdW-DF2": 3.35, "RPBE": -0.7, "ωB97M-V": 4.76}, {"member": "HfF₄(100) with one added HfF₄ unit", "note": "[Hf with 2 Me₂amd] → [vacancy] + HfF₂(Me₂amd)₂. It starts from a rebuilt surface, 0.09 eV below the prepared one in r²SCAN+rVV10, in which the Hf atom has 6 F as neighbours. HSE06-D3(BJ), rev-vdW-DF2 and above all RPBE put the prepared surface below the rebuilt one, which shifts their values wherever only one side is rebuilt.", "r²SCAN+rVV10": 3.57, "HSE06-D3(BJ)": 3.27, "rev-vdW-DF2": 2.82, "RPBE": 0.33, "ωB97M-V": 3.63}, {"member": "amorphous HfF₄", "note": "[Hf with 2 Me₂amd] → [vacancy] + HfF₂(Me₂amd)₂. By a learned potential, the surface with 2 Me₂amd on its Hf atom and 2 F fewer is metastable by about 0.6 eV. Its own record lists a doubt.", "r²SCAN+rVV10": 3.55, "HSE06-D3(BJ)": 3.22, "rev-vdW-DF2": 2.59, "ωB97M-V": 3.61}]}, {"quantity": "the energy of the whole removal from this site, in eV", "methods_and_checks": ["A model of a step in thermal atomic layer etching. Materials and reagents are varied systematically, so this pair needn't be a known or workable etch. Each value is the energy of its equation's right side less the left, so a large positive one is a very unfavourable step. What isn't in square brackets is a gas. Each gas is the one written molecule, though some would condense or form dimers, as those of Al and Ga do strongly. Plane-wave PAW DFT, with no zero-point terms. Learned potentials proposed the structures, r²SCAN+rVV10 converged them, and any other method is a single point on those. RPBE has no dispersion term, so can put a state that dispersion binds, as it does a large adsorbed molecule, far too high. This sort missed our check against the temperatures at which chlorosilanes and TiCl₄ begin to etch fluoride powders, which tests only an order. Over 17 cases, the energy of an atom's whole removal from one flat face in r²SCAN+rVV10 put 28 of 38 like pairs (74%) in the measured order, where the mark was 75% and chance gives 50%. Those cases rest on seven slabs, and no other ligand or sort of surface was tested. With two or more ligands on the atom, one search alone can miss a far lower form. "], "members": [{"member": "HfF₄(-111)", "note": "[surface] + 2 H(Me₂amd) → [vacancy] + HfF₂(Me₂amd)₂ + 2 HF. This slab ends otherwise than ZrF₄'s of the same face, with two terminal F on the site for one, so their difference isn't the element's.", "r²SCAN+rVV10": 3.6, "HSE06-D3(BJ)": 3.32, "rev-vdW-DF2": 3.06, "RPBE": 2.38, "ωB97M-V": 3.47}, {"member": "HfF₄(100)", "note": "[surface] + 2 H(Me₂amd) → [vacancy] + HfF₂(Me₂amd)₂ + 2 HF.", "r²SCAN+rVV10": 4.29, "HSE06-D3(BJ)": 3.75, "rev-vdW-DF2": 3.4, "RPBE": 2.03, "ωB97M-V": 4.21}, {"member": "HfF₄(100) with one added HfF₄ unit", "note": "[surface] + 2 H(Me₂amd) → [vacancy] + HfF₂(Me₂amd)₂ + 2 HF. It starts from a rebuilt surface, 0.09 eV below the prepared one in r²SCAN+rVV10, in which the Hf atom has 6 F as neighbours. HSE06-D3(BJ), rev-vdW-DF2 and above all RPBE put the prepared surface below the rebuilt one, which shifts their values wherever only one side is rebuilt.", "r²SCAN+rVV10": 2.86, "HSE06-D3(BJ)": 2.13, "rev-vdW-DF2": 1.98, "ωB97M-V": 2.79}, {"member": "amorphous HfF₄", "note": "[surface] + 2 H(Me₂amd) → [vacancy] + HfF₂(Me₂amd)₂ + 2 HF. Its own record lists a doubt.", "r²SCAN+rVV10": 3.64, "HSE06-D3(BJ)": 3.25, "rev-vdW-DF2": 2.94, "RPBE": 1.93, "ωB97M-V": 3.58}]}]}